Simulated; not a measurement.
{"material": "amorphous SiO₂/largely crystalline HfO₂ with an oxide layer of 50% Ca and 50% Sn", "family": "dipole layers between amorphous silica and largely crystalline hafnia", "design": {"dopant": "Sn", "codopant": "Ca", "share": 50}, "added_cations_1e14_per_cm2": {"Ca": 3.63, "Sn": 3.63}, "method": "Learned potentials made this structure. NEP89 quenched the two films, and PET-MAD relaxed them, and then, with every mass set to 25 u, melted the middle of the stack at 5000 K, held it at 3200 K for 4.5 ps, cooled it to 1400 K in 9 ps and then to 100 K, and relaxed it. r²SCAN at 500 eV (PAW, Γ point, dipole correction) then relaxed it for up to 12 steps, towards 0.12 eV/Å. Atoms tagged 0 stayed where the potentials put them, and those tagged 2 moved as one body. The undoped stacks' and crystalline oxides' values were calculated beforehand in the DFT code, with the same PAW files. A threshold shift is the vacuum step of a blank, which is the same stack with a layer of HfO₂, less this stack's.", "check_against_measurements": "This method missed its check: for six elements, differences between mean shifts were 0.32 V off, where 0.25 was allowed and predicting no change gives 0.44. That supports a large change's direction, and not its size. The other quantities are unchecked. No measured shift was compared for Ca. No measured shift was compared for Sn.", "limits": "There is no silicon channel, gate metal or fixed charge, and the layer was put at the interface by hand. The potentials have no explicit long-range electrostatics. PET-MAD's energies favour large dipoles more than r²SCAN's do, so it probably exaggerates differences between layers. The slab's free faces can set its gap. The melt's height is fixed by an assumed volume for each oxide, which the added thickness mostly repeats.", "note": "This is one small glass. Its step scatters from glass to glass by 0.6 to 1.2 V, depending on the layer, so only the mean of many is a prediction. A state's shares are as the DFT code divides it among the atoms, and another division would give other shares.", "zero_of_the_shifts": "The blank only adds HfO₂ to HfO₂, which should shift nothing, yet its vacuum step lies 0.26 ± 0.05 V from that of the stack with no layer, for an unknown cause. So the zero of these shifts is unsure by about that much, and those from the blank were mostly more negative than the measured ones.", "threshold_shift_of_all_cells_V": {"mean": -0.522, "standard_error": 0.074, "cells": 123, "mean_from_the_stack_with_no_layer": -0.273}, "r2SCAN": {"vacuum_step_hafnia_less_silica_eV": -0.339, "slab_gap_eV": 2.759, "highest_filled_state_shares": {"O": 0.95, "Si": 0.0, "Hf": 0.05, "Sn": 0.0, "Ca": 0.0}, "lowest_empty_state_shares": {"O": 0.57, "Si": 0.06, "Hf": 0.01, "Sn": 0.35, "Ca": 0.02}, "threshold_shift_V": -1.483, "largest_force_left_eV_per_angstrom": 0.202, "dopants": {"Ca": {"effective_coordination_number": 5.09, "oxygen_bond_angstrom": 2.399, "share_of_its_oxygens_on_Si": 0.5, "share_of_its_oxygens_on_Hf": 0.56}, "Sn": {"effective_coordination_number": 4.98, "oxygen_bond_angstrom": 2.019, "share_of_its_oxygens_on_Si": 0.39, "share_of_its_oxygens_on_Hf": 0.67}}, "Si_O_Si_bridges": 41, "oxygens_on_one_Si": 14, "O_O_bonds": 0}, "structure_from_the_learned_potentials": {"cell_angstrom": [10.5, 10.5, 29.0], "elements": "O O Si O O O O O O Si Si Si Si O O Si O Si O O O Si Si O O Si O O Si O O O O Si O Si Si O O Si O O O O O O O O Si O O O Si O O O O Si Si Si Si O Si Si O O O O O Si O O Hf O O Hf O Hf Hf O O O Hf Hf O O Hf O Hf O Hf O O O Hf O Hf O O O O O Hf O O O O O O O O O O O O O O O O Hf O O Hf Hf O O O Hf O O Hf Hf O O O Hf O O Hf Hf O Hf Hf Hf O O Sn O O Ca O O O Ca O Ca O Sn Sn O O Ca O Sn", "tags": "11001001010010001110111011101010100111100110100101100101011000010011101021212121212121112222221211111221222211121111211111121122221122221221212211111111111111111111", "positions_angstrom": [[8.43, 0.033, 17.924], [4.248, 8.486, 9.897], [0.344, 5.976, 6.196], [9.718, 9.804, 5.385], [3.319, 3.947, 10.157], [4.152, 6.838, 7.883], [7.251, 0.693, 5.269], [9.13, 4.565, 11.549], [0.529, 8.757, 7.504], [7.008, 0.08, 11.334], [0.458, 9.596, 8.876], [3.5, 6.407, 6.456], [5.804, 5.538, 11.603], [6.832, 5.11, 6.746], [0.654, 3.058, 7.928], [5.507, 4.121, 6.615], [6.928, 10.4, 9.74], [9.375, 8.711, 11.234], [8.157, 5.602, 9.195], [6.113, 8.684, 7.889], [8.151, 5.632, 14.277], [4.831, 3.622, 9.668], [8.482, 5.856, 10.747], [4.323, 5.068, 5.999], [1.404, 10.075, 14.239], [1.331, 8.856, 13.173], [3.104, 5.587, 20.142], [5.189, 3.599, 8.123], [0.396, 2.102, 9.197], [5.562, 2.706, 5.743], [7.18, 6.444, 11.531], [8.28, 10.356, 7.472], [7.704, 1.387, 11.941], [6.818, 10.139, 8.156], [4.544, 0.043, 5.353], [8.283, 0.072, 16.194], [2.407, 3.339, 11.392], [5.479, 0.187, 11.947], [9.607, 9.337, 9.769], [5.759, 1.071, 5.906], [3.595, 9.379, 7.503], [10.464, 9.177, 12.299], [5.244, 2.182, 10.298], [9.48, 6.137, 7.126], [4.833, 7.956, 18.057], [8.721, 3.647, 7.477], [3.735, 7.748, 5.494], [1.643, 8.992, 9.778], [0.486, 8.895, 5.869], [9.372, 2.144, 9.735], [9.515, 7.074, 11.122], [1.92, 6.02, 6.674], [4.563, 8.34, 8.307], [6.783, 3.701, 15.257], [1.916, 9.595, 5.425], [5.786, 4.795, 10.189], [0.292, 7.362, 5.3], [2.993, 9.253, 10.611], [4.376, 1.233, 11.286], [8.717, 0.44, 6.001], [3.476, 9.358, 5.875], [0.119, 4.393, 5.718], [10.071, 3.192, 6.712], [6.711, 4.852, 14.109], [9.642, 1.796, 5.999], [0.574, 0.648, 8.5], [2.66, 8.897, 12.156], [1.243, 2.535, 10.516], [6.312, 4.327, 12.64], [8.234, 5.179, 7.613], [7.884, 9.219, 11.83], [5.866, 0.78, 7.502], [6.616, 5.869, 22.204], [6.528, 2.98, 19.655], [4.867, 6.983, 21.913], [8.612, 4.5, 16.311], [6.614, 4.496, 23.676], [6.481, 1.507, 18.071], [1.368, 3.206, 23.304], [8.822, 5.206, 18.195], [3.118, 4.497, 23.675], [6.679, 0.356, 19.95], [8.367, 8.456, 23.3], [4.775, 4.074, 19.619], [1.369, 9.711, 21.717], [5.47, 5.826, 14.587], [8.303, 3.998, 19.659], [10.009, 0.35, 20.046], [3.115, 5.869, 22.202], [3.116, 9.746, 23.676], [10.117, 0.623, 22.2], [10.116, 4.499, 23.677], [3.117, 2.056, 23.731], [6.617, 7.306, 23.729], [1.4, 9.5, 19.579], [1.368, 4.46, 21.72], [3.101, 6.896, 18.566], [10.314, 5.646, 20.084], [10.475, 1.923, 12.908], [4.903, 0.293, 18.018], [8.372, 7.768, 18.147], [8.365, 4.461, 21.721], [8.367, 3.205, 23.304], [3.403, 2.231, 12.149], [10.117, 2.058, 23.728], [3.116, 7.305, 23.727], [4.867, 1.734, 21.914], [10.117, 7.309, 23.728], [6.573, 8.341, 19.891], [3.123, 8.32, 19.936], [8.383, 2.805, 17.766], [8.365, 9.71, 21.716], [10.286, 5.77, 16.29], [10.158, 8.337, 19.786], [2.034, 2.336, 15.592], [3.083, 3.061, 19.578], [8.366, 6.985, 21.913], [1.44, 7.959, 18.041], [6.802, 5.673, 16.857], [8.363, 9.332, 19.633], [3.102, 0.288, 20.066], [5.042, 2.982, 17.536], [10.074, 1.49, 18.334], [6.616, 0.62, 22.204], [1.161, 0.287, 18.056], [1.58, 5.406, 18.082], [10.116, 9.749, 23.67], [1.368, 8.456, 23.3], [4.866, 9.707, 21.719], [1.368, 1.737, 21.913], [10.214, 6.784, 18.355], [1.334, 4.115, 19.659], [4.868, 4.458, 21.718], [6.617, 2.056, 23.73], [6.617, 9.747, 23.675], [4.867, 8.453, 23.302], [10.05, 2.969, 19.876], [8.366, 1.737, 21.912], [3.116, 0.62, 22.204], [1.316, 4.212, 16.31], [1.366, 6.986, 21.912], [4.824, 9.557, 19.589], [10.116, 5.871, 22.204], [4.868, 3.205, 23.302], [4.565, 5.441, 18.12], [6.968, 0.989, 16.173], [0.609, 1.376, 14.676], [10.158, 3.575, 15.194], [4.587, 6.401, 12.026], [7.308, 7.875, 13.999], [0.965, 2.981, 17.861], [6.636, 5.528, 19.976], [1.832, 4.413, 12.429], [3.203, 6.014, 13.585], [9.719, 0.91, 16.045], [3.021, 1.541, 17.78], [1.275, 7.327, 13.695], [6.553, 6.888, 18.447], [5.08, 4.63, 16.322], [8.195, 9.243, 15.344], [3.339, 0.324, 10.455], [10.412, 5.466, 13.433], [3.147, 4.903, 15.709], [9.214, 2.55, 11.619]]}, "structure_after_r2SCAN": {"cell_angstrom": [10.5, 10.5, 29.0], "elements": "O O Si O O O O O O Si Si Si Si O O Si O Si O O O Si Si O O Si O O Si O O O O Si O Si Si O O Si O O O O O O O O Si O O O Si O O O O Si Si Si Si O Si Si O O O O O Si O O Hf O O Hf O Hf Hf O O O Hf Hf O O Hf O Hf O Hf O O O Hf O Hf O O O O O Hf O O O O O O O O O O O O O O O O Hf O O Hf Hf O O O Hf O O Hf Hf O O O Hf O O Hf Hf O Hf Hf Hf O O Sn O O Ca O O O Ca O Ca O Sn Sn O O Ca O Sn", "tags": "11001001010010001110111011101010100111100110100101100101011000010011101021212121212121112222221211111221222211121111211111121122221122221221212211111111111111111111", "positions_angstrom": [[8.299, -0.515, 17.78], [4.258, 8.476, 9.894], [0.344, 5.976, 6.196], [9.718, 9.804, 5.385], [3.231, 3.912, 10.119], [4.152, 6.838, 7.883], [7.251, 0.693, 5.269], [9.183, 4.49, 11.546], [0.529, 8.757, 7.504], [7.046, 0.077, 11.329], [0.458, 9.596, 8.876], [3.5, 6.407, 6.456], [5.795, 5.622, 11.616], [6.832, 5.11, 6.746], [0.654, 3.058, 7.928], [5.507, 4.121, 6.615], [6.925, 10.42, 9.731], [9.376, 8.658, 11.22], [8.133, 5.533, 9.204], [6.113, 8.684, 7.889], [8.03, 5.258, 14.238], [4.772, 3.699, 9.66], [8.546, 5.773, 10.741], [4.323, 5.068, 5.999], [1.412, 9.854, 14.267], [1.372, 8.728, 13.124], [2.992, 5.055, 20.006], [5.189, 3.599, 8.123], [0.373, 2.094, 9.183], [5.562, 2.706, 5.743], [7.257, 6.358, 11.541], [8.28, 10.356, 7.472], [7.763, 1.368, 11.944], [6.818, 10.139, 8.156], [4.544, 0.043, 5.353], [8.15, -0.443, 16.055], [2.376, 3.288, 11.389], [5.516, 0.227, 11.927], [9.618, 9.323, 9.767], [5.759, 1.071, 5.906], [3.595, 9.379, 7.503], [10.488, 9.054, 12.284], [5.268, 2.3, 10.325], [9.48, 6.137, 7.126], [4.741, 7.435, 17.9], [8.721, 3.647, 7.477], [3.735, 7.748, 5.494], [1.674, 9.029, 9.753], [0.486, 8.895, 5.869], [9.349, 2.154, 9.708], [9.543, 7.027, 11.046], [1.92, 6.02, 6.674], [4.563, 8.34, 8.307], [6.63, 3.259, 15.035], [1.916, 9.595, 5.425], [5.517, 5.038, 10.16], [0.292, 7.362, 5.3], [3.02, 9.288, 10.591], [4.425, 1.273, 11.264], [8.717, 0.44, 6.001], [3.476, 9.358, 5.875], [0.119, 4.393, 5.718], [10.071, 3.192, 6.712], [6.578, 4.544, 14.042], [9.642, 1.796, 5.999], [0.574, 0.648, 8.5], [2.686, 8.905, 12.12], [1.199, 2.502, 10.522], [6.135, 4.267, 12.512], [8.234, 5.179, 7.613], [7.884, 9.181, 11.777], [5.866, 0.78, 7.502], [6.52, 5.319, 22.074], [6.434, 2.469, 19.525], [4.771, 6.433, 21.783], [8.517, 3.988, 16.133], [6.519, 3.946, 23.546], [6.397, 0.984, 17.961], [1.273, 2.656, 23.174], [8.932, 4.624, 17.968], [3.022, 3.947, 23.545], [6.595, -0.177, 19.819], [8.271, 7.906, 23.17], [4.671, 3.53, 19.513], [1.274, 9.161, 21.588], [5.369, 5.474, 14.667], [8.226, 3.505, 19.494], [9.895, -0.186, 19.901], [3.02, 5.319, 22.072], [3.02, 9.196, 23.546], [10.021, 0.073, 22.07], [10.021, 3.949, 23.547], [3.021, 1.506, 23.601], [6.521, 6.756, 23.599], [1.309, 8.992, 19.446], [1.272, 3.91, 21.591], [3.003, 6.373, 18.436], [10.184, 5.114, 19.962], [10.594, 1.603, 12.758], [4.809, -0.225, 17.899], [8.265, 7.204, 18.041], [8.269, 3.911, 21.592], [8.271, 2.655, 23.174], [3.41, 2.221, 12.132], [10.021, 1.508, 23.598], [3.02, 6.755, 23.597], [4.771, 1.184, 21.784], [10.021, 6.759, 23.598], [6.462, 7.808, 19.766], [3.036, 7.789, 19.795], [8.257, 2.273, 17.659], [8.269, 9.16, 21.586], [10.261, 5.265, 15.936], [10.06, 7.808, 19.671], [1.99, 1.958, 15.478], [2.978, 2.539, 19.422], [8.27, 6.435, 21.783], [1.346, 7.458, 17.915], [6.742, 5.006, 16.869], [8.254, 8.801, 19.513], [3.004, -0.245, 19.93], [4.938, 2.454, 17.398], [9.967, 0.97, 18.203], [6.521, 0.07, 22.074], [1.065, -0.213, 17.932], [1.452, 4.914, 17.963], [10.02, 9.199, 23.54], [1.272, 7.906, 23.17], [4.771, 9.157, 21.589], [1.272, 1.187, 21.784], [10.135, 6.301, 18.266], [1.22, 3.582, 19.532], [4.772, 3.908, 21.589], [6.522, 1.506, 23.6], [6.522, 9.197, 23.545], [4.772, 7.903, 23.173], [9.944, 2.441, 19.757], [8.271, 1.187, 21.783], [3.021, 0.07, 22.075], [1.239, 3.756, 16.2], [1.271, 6.436, 21.782], [4.725, 9.032, 19.458], [10.02, 5.321, 22.075], [4.772, 2.655, 23.172], [4.487, 4.924, 18.035], [6.868, 0.523, 16.04], [0.46, 1.074, 14.627], [10.026, 2.949, 15.137], [4.867, 6.661, 12.356], [6.809, 7.623, 13.788], [0.845, 2.482, 17.731], [6.599, 5.008, 19.843], [1.806, 4.353, 12.435], [3.215, 5.82, 13.623], [9.611, 0.347, 15.93], [2.928, 1.031, 17.608], [1.371, 7.192, 13.61], [6.434, 6.36, 18.332], [4.98, 4.105, 16.239], [7.986, 8.749, 15.173], [3.412, 0.349, 10.407], [10.333, 5.522, 13.548], [3.062, 4.514, 15.638], [9.329, 2.464, 11.622]]}, "run_times": ["melt and quench of 2 cells with the learned potential PET-MAD, 64 runs (164 atoms): 2,916 to 5,098 s each on 4 vCPUs (AMD EPYC, Intel Xeon).", "r²SCAN relaxation, 128 runs (164 atoms): 119 to 1,020 s each on 16 vCPUs (AMD EPYC, Intel Xeon).", "HSE06 single point, 2 runs (164 atoms): 821 to 843 s each on 16 vCPUs (Intel Xeon)."]}